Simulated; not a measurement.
{"title": "CH₃* → CH₂* + H*, at two bonded surface atoms (Ga–CH₃ and Sb–H) on GaSb(110)", "sort": "decomposition of an adsorbed fragment", "process": "epitaxy on GaSb from the vapour, or its doping, pretreatment or contamination", "equation": "CH₃* → CH₂* + H*", "surface": "GaSb(110): unreconstructed, and the face of cleavage rather than the usual one of growth. It is clean but for the reacting site. The site is two bonded surface atoms (Ga and Sb), of which the first bears CH₃ and the second H. In the equation, * marks a group on the surface.", "series": [{"series": "decomposition of an adsorbed fragment, as the reaction changes (crystal: GaSb; face: (110); cover of the other sites: none; site: two bonded surface atoms; other atom's group: H)", "what_changes": "the reaction", "here": "CH₃* → CH₂* + H*, at two bonded surface atoms (Ga–CH₃ and Sb–H)"}, {"series": "decomposition of an adsorbed fragment, as the crystal changes (reaction: CH₃* → CH₂* + H*; face: (110); cover of the other sites: none; site: two bonded surface atoms; other atom's group: H)", "what_changes": "the crystal", "here": "GaSb, at two bonded surface atoms (Ga–CH₃ and Sb–H)"}], "method": {"slab": "The slab has 5 atomic layers, and was built at the bulk's r²SCAN+rVV10 lattice constants. Its lowest layer is held, as is the underside's ending of H. The top's reconstruction and cover were chosen, and weren't tested against others. For this record DFT relaxed all but the 24 held atoms of the slab's 77 (Ga₃₀Sb₃₀CH₁₆), in a periodic cell of 12.95 by 12.21 Å at 90° (1.58 nm²) that is 25 Å high.", "dft": "Plane-wave PAW DFT in our DFT code, with a cutoff of 510 eV (around which the plane waves fade out), a 2×2 mesh of k-points shifted from Γ by 0.5 and 0.5 of a step, Gaussian smearing of 0.02 eV and a dipole correction. Structures were converged on r²SCAN+rVV10's own forces, to 0.03 eV/Å unless a doubt says otherwise, by our optimiser, in which a learned potential only chooses the next point. Each energy is then a single point with a search for lower electronic states, magnetic ones included. The values in HSE06-D3(BJ), rev-vdW-DF2 and RPBE are such single points on r²SCAN+rVV10's structures, and not those methods' own minima or saddles. RPBE has no dispersion term, so can put a state that dispersion binds, as it does a large adsorbed molecule, far too high.", "search": "Paths were searched with the potential PET-MAD (PET-MAD-S 1.6, learned from r²SCAN without spin), with D3(BJ) added. From 14 choices of reacting atoms it relaxed 103 poses with the bonds half made, tried to climb from 16 of them to saddles, and drove the bonds from 10 other starts, and found 14 paths, repeats included. The choices were of these sorts: the group's H moves to a surface Sb atom that is bonded to its site, and its C atom bonds to a surface Sb atom that is bonded to its site; the group's H moves to a surface Sb atom that is bonded to its site, and its C atom bonds to a surface Ga atom that is two bonds from its site; the group's H moves to a surface Ga atom that is two bonds from its site, and its C atom bonds to a surface Sb atom that is bonded to its site; the group's H moves to a surface Ga atom that is two bonds from its site, and its C atom bonds to a surface Ga atom that is two bonds from its site; the group's H moves to a surface Sb atom that is three or more bonds from its site, and its C atom bonds to a surface Sb atom that is bonded to its site; the group's H moves to a surface Sb atom that is three or more bonds from its site, and its C atom bonds to a surface Ga atom that is two bonds from its site. 4 of the lowest paths were then tried in DFT. The record gives one that runs downhill from the gas if there is one, and otherwise the lowest, preferring those without side reactions. Each saddle has a negative curvature in DFT, and was followed down on both sides. A lower path, or another reaction altogether, may exist.", "zero_point_terms": "They are harmonic, from the vibrations of 13 atoms at and around the reacting bonds, with all the others held. Each is for r²SCAN+rVV10's own states, and needn't suit a method whose value is between others.", "warnings": "The optimiser's points go through the program's interface for dynamics, which can warn of a trajectory's energy whenever the search jumps to an unrelated structure. A real change of electronic state at a given structure shows against its single point, and is then listed as a doubt."}, "known_errors": ["This sort of step missed our check against measurements. Against a barrier that we estimated from the measured lifetime of SiH₃ on Si(001) and an assumed prefactor, with zero-point terms added and the lowest of our mechanisms, r²SCAN+rVV10 was 0.34 eV too low (36% of its size). On the same structures the error was 0.34 eV (37%) in HSE06-D3(BJ), 0.53 eV (56%) in rev-vdW-DF2, 0.40 eV (43%) in RPBE.", "In 94 random steps of this kind, a second search with two to four times the tries found a path more than 0.1 eV lower, or one with no barrier, in 6, where barriers averaged 1.0 eV. Six slower ones hadn't ended, and neither search can find a mechanism that wasn't among its routes.", "On our structures, mostly of non-metals, VASP's single points repeated 133 of r²SCAN+rVV10's barriers to 0.008 eV on average (1% of their mean size), and 159 reaction energies to 0.012 eV (1%). A finer k-mesh moved such values by under 0.01 eV on average (under 1%), and by 0.17 eV at most.", "Energies are electronic ones, extrapolated to no smearing, with no zero-point, thermal or entropy terms and no spin–orbit coupling. They hold for this slab and coverage, and the slab's size wasn't varied for this case."], "reacting_bonds": {"site_and_mechanism": "the group's H moves to a surface Ga atom that is two bonds from its site, and its C atom bonds to a surface Sb atom that is bonded to its site", "bonds_to_form": ["H75–Ga7", "C74–Sb4"], "bonds_to_break": ["C74–H75"], "bonds_free_to_break_or_stay": ["Ga8–Sb4"]}, "outcome": "Two saddles were found on the path.", "values": [{"quantity": "barrier", "definition": "The energy of saddle 1 less that of the surface before the step. It's the path's largest rise from a minimum to a later saddle.", "eV": {"r²SCAN+rVV10": 3.15, "HSE06-D3(BJ)": 3.42, "rev-vdW-DF2": 3.01, "RPBE": 3.13}, "agreement": "The slab's 3 methods with dispersion span 0.41 eV, or 13% of r²SCAN+rVV10's value.", "zero_point_term_to_add_eV": {"r²SCAN+rVV10": -0.22}}, {"quantity": "reverse barrier", "definition": "The energy of saddle 1 less that of the path's end. It's the largest such rise on the way back from the path's end.", "eV": {"r²SCAN+rVV10": 1.93, "HSE06-D3(BJ)": 2.13, "rev-vdW-DF2": 1.75, "RPBE": 1.77}, "agreement": "The slab's 3 methods with dispersion span 0.38 eV, or 20% of r²SCAN+rVV10's value.", "zero_point_term_to_add_eV": {"r²SCAN+rVV10": -0.14}}, {"quantity": "reaction energy", "definition": "The energy of the path's end less that of the surface before the step. It's negative where the step releases energy. The product is the minimum in which this path ends, and may not be the lowest.", "eV": {"r²SCAN+rVV10": 1.22, "HSE06-D3(BJ)": 1.28, "rev-vdW-DF2": 1.27, "RPBE": 1.36}, "agreement": "The slab's 3 methods with dispersion agree on the sign, and span 0.06 eV, or 5% of r²SCAN+rVV10's value. RPBE, without dispersion, has the same sign as r²SCAN+rVV10.", "zero_point_term_to_add_eV": {"r²SCAN+rVV10": -0.09}}], "rate_constants": {"about": "log₁₀ of rates in s⁻¹ over one saddle at one site, by harmonic transition-state theory. Each takes its method's energies, and r²SCAN+rVV10's quantum vibrations of the atoms that the zero-point terms cover, with those under 50 cm⁻¹ raised to that. The spread is that of the methods with dispersion. It isn't the whole error, since tunnelling, other paths, anharmonic motion and the other atoms' entropy are left out. None is given where a barrier is too low for the theory, or from a molecule that the method binds by under 3kT. They haven't been checked against measurements, and aren't rates of growth or etching.", "tables": [{"of": "From the surface before the step over saddle 1.", "rates": [{"celsius": 400, "log10_per_second": {"r²SCAN+rVV10": -9.1, "HSE06-D3(BJ)": -11.1, "rev-vdW-DF2": -8.1, "RPBE": -8.9}, "spread_in_decades": 3.0}, {"celsius": 550, "log10_per_second": {"r²SCAN+rVV10": -5.0, "HSE06-D3(BJ)": -6.6, "rev-vdW-DF2": -4.2, "RPBE": -4.9}, "spread_in_decades": 2.4}, {"celsius": 700, "log10_per_second": {"r²SCAN+rVV10": -2.1, "HSE06-D3(BJ)": -3.5, "rev-vdW-DF2": -1.4, "RPBE": -2.1}, "spread_in_decades": 2.1}]}, {"of": "Backwards from the path's end over saddle 1.", "rates": [{"celsius": 400, "log10_per_second": {"r²SCAN+rVV10": 0.1, "HSE06-D3(BJ)": -1.5, "rev-vdW-DF2": 1.4, "RPBE": 1.2}, "spread_in_decades": 2.9}, {"celsius": 550, "log10_per_second": {"r²SCAN+rVV10": 2.6, "HSE06-D3(BJ)": 1.4, "rev-vdW-DF2": 3.7, "RPBE": 3.6}, "spread_in_decades": 2.3}, {"celsius": 700, "log10_per_second": {"r²SCAN+rVV10": 4.4, "HSE06-D3(BJ)": 3.3, "rev-vdW-DF2": 5.3, "RPBE": 5.2}, "spread_in_decades": 2.0}]}]}, "notes": ["A separate search over sites and conformers found no product of this equation alone that lies more than 0.05 eV below this path's."], "states": {"about": "All of these are r²SCAN+rVV10's, unless a key names another method. An atom's number is its place in the cell, and a bonded neighbour is any atom within about 1.3 times the sum of the covalent radii, which at a saddle can be a mere contact. Energies count from the surface before the step, with any arriving gas far away. An imaginary wavenumber is from DFT's curvature along a direction that the optimiser's model gave, so its size is a lower limit. Stiff vibrations are the harmonic ones above 1300 cm⁻¹, of the atoms around the reacting bonds alone. Atoms' moments are Hirshfeld's. A slab's gap and edges are those of the whole thin slab at its k-points, surface states and underside included, so they aren't the material's own. Those points omit Γ, so they can overstate even the slab's gap, and serve only to compare states. The dipole is the whole cell's, and is positive where its positive end is on top.", "in_order": [{"state": "the surface before the step", "is": "a minimum", "energy_eV": 0.0, "lengths_Å": {"H75–Ga7": 4.73, "C74–Sb4": 3.8, "C74–H75": 1.09, "Ga8–Sb4": 2.75}, "stiff_vibrations_per_cm": [1443, 1445, 1923, 3023, 3110, 3115], "bonded_neighbours_Å": {"Sb4": "H73 1.71, Ga7 2.64, Ga16 2.66, Ga8 2.75", "Ga7": "Sb6 2.59, Sb19 2.60, Sb4 2.64", "Ga8": "C74 1.97, Sb5 2.65, Sb20 2.67, Sb4 2.75", "C74": "H75 1.09, H77 1.09, H76 1.09, Ga8 1.97", "H75": "C74 1.09"}, "bader_charges_e": {"Sb4": 0.01, "Ga7": 0.34, "Ga8": 0.69, "C74": -0.39, "H75": 0.0}, "gap_eV": {"r²SCAN+rVV10": 1.37, "HSE06-D3(BJ)": 1.73}, "band_edges_from_the_vacuum_eV": {"r²SCAN+rVV10": {"highest_filled": -4.99, "lowest_empty": -3.62}, "HSE06-D3(BJ)": {"highest_filled": -5.14, "lowest_empty": -3.41}}, "dipole_e_Å": 0.08}, {"state": "the path's start", "is": "a minimum", "energy_eV": 0.0, "lengths_Å": {"H75–Ga7": 4.73, "C74–Sb4": 3.8, "C74–H75": 1.09, "Ga8–Sb4": 2.75}}, {"state": "saddle 1", "is": "a saddle", "energy_eV": 3.15, "lengths_Å": {"H75–Ga7": 1.68, "C74–Sb4": 3.35, "C74–H75": 2.05, "Ga8–Sb4": 2.64}, "angles_deg": {"C74–H75–Ga7": 141, "H75–C74–Sb4": 62, "Ga8–Sb4–C74": 36}, "imaginary_wavenumber_per_cm": 1027, "stiff_vibrations_per_cm": [1355, 1923, 3078, 3186], "bonded_neighbours_Å": {"Sb4": "H73 1.71, Ga16 2.56, Ga8 2.64, Ga7 2.67", "Ga7": "H75 1.68, Sb19 2.65, Sb4 2.67, Sb6 2.70", "Ga8": "C74 1.96, Sb4 2.64, Sb20 2.65, Sb5 2.77", "C74": "H77 1.09, H76 1.09, Ga8 1.96", "H75": "Ga7 1.68"}, "bader_charges_e": {"Sb4": 0.03, "Ga7": 0.51, "Ga8": 0.64, "C74": -0.43, "H75": -0.28}, "moments_muB": {"cell": 0.0, "C74": -0.42, "Sb5": 0.2}, "gap_eV": {"r²SCAN+rVV10": 0.11, "HSE06-D3(BJ)": 0.3}, "dipole_e_Å": 0.1}, {"state": "intermediate 1", "is": "a minimum", "energy_eV": 2.36, "lengths_Å": {"H75–Ga7": 1.56, "C74–Sb4": 3.76, "C74–H75": 4.2, "Ga8–Sb4": 2.67}}, {"state": "saddle 2", "is": "a saddle", "energy_eV": 2.46, "lengths_Å": {"H75–Ga7": 1.56, "C74–Sb4": 3.28, "C74–H75": 3.9, "Ga8–Sb4": 2.76}, "angles_deg": {"C74–H75–Ga7": 97, "H75–C74–Sb4": 57, "Ga8–Sb4–C74": 36}, "imaginary_wavenumber_per_cm": 160, "stiff_vibrations_per_cm": [1360, 1911, 1930, 3078, 3185], "bonded_neighbours_Å": {"Sb4": "H73 1.71, Ga16 2.65, Ga7 2.69, Ga8 2.76", "Ga7": "H75 1.56, Sb19 2.65, Sb6 2.65, Sb4 2.69", "Ga8": "C74 1.92, Sb5 2.62, Sb20 2.64, Sb4 2.76", "C74": "H77 1.09, H76 1.09, Ga8 1.92", "H75": "Ga7 1.56"}, "bader_charges_e": {"Sb4": 0.08, "Ga7": 0.58, "Ga8": 0.63, "C74": -0.48, "H75": -0.36}, "moments_muB": {"cell": 0.0, "C74": 0.54}, "gap_eV": {"r²SCAN+rVV10": 0.09, "HSE06-D3(BJ)": 0.18}, "dipole_e_Å": -0.04}, {"state": "the path's end", "is": "a minimum", "energy_eV": 1.22, "lengths_Å": {"H75–Ga7": 1.56, "C74–Sb4": 2.18, "C74–H75": 3.52, "Ga8–Sb4": 3.27}, "stiff_vibrations_per_cm": [1372, 1904, 1935, 3063, 3144], "bonded_neighbours_Å": {"Sb4": "H73 1.71, C74 2.18, Ga7 2.68, Ga16 2.70, Ga8 3.27", "Ga7": "H75 1.56, Sb6 2.61, Sb19 2.65, Sb4 2.68", "Ga8": "C74 1.95, Sb5 2.57, Sb20 2.60, Sb4 3.27", "C74": "H77 1.09, H76 1.09, Ga8 1.95, Sb4 2.18", "H75": "Ga7 1.56"}, "bader_charges_e": {"Sb4": 0.49, "Ga7": 0.57, "Ga8": 0.65, "C74": -0.75, "H75": -0.36}, "gap_eV": {"r²SCAN+rVV10": 1.46, "HSE06-D3(BJ)": 1.81}, "dipole_e_Å": 0.09}]}, "structures": {"about": "Positions in Å of the reacting groups and the atoms that hold them, with the vacuum along +z. The slab is periodic in its plane, so two bonded atoms may be printed a cell apart. The minima and saddles are r²SCAN+rVV10's.", "the path's start": "Sb4 2.21 4.60 15.87; Sb5 6.46 4.24 16.31; Sb6 -2.20 4.23 16.31; Ga7 -0.18 5.64 15.52; Ga8 4.53 6.05 16.16; Ga16 2.17 2.94 13.80; Sb19 -0.01 7.60 13.82; Sb20 4.33 7.49 13.93; H73 1.97 3.49 17.15; C74 4.32 7.10 17.82; H75 3.41 7.71 17.79; H76 4.27 6.43 18.67; H77 5.18 7.77 17.94", "saddle 1": "Sb4 2.15 4.29 15.63; Sb5 6.35 4.47 16.30; Sb6 -2.06 4.42 16.38; Ga7 0.11 5.98 16.02; Ga8 4.08 6.04 16.05; Ga16 2.15 2.72 13.61; Sb19 0.04 7.54 13.89; Sb20 4.29 7.55 13.89; H73 2.16 3.32 17.03; C74 3.14 6.85 17.56; H75 1.15 6.73 17.10; H76 2.86 6.23 18.41; H77 3.12 7.91 17.78", "saddle 2": "Sb4 2.14 4.68 15.86; Sb5 6.48 4.29 16.29; Sb6 -2.11 4.29 16.29; Ga7 -0.15 6.06 16.09; Ga8 4.54 6.03 15.98; Ga16 2.17 2.97 13.84; Sb19 -0.02 7.52 13.88; Sb20 4.30 7.55 13.83; H73 2.23 3.64 17.21; C74 3.87 6.89 17.56; H75 -0.02 6.99 17.34; H76 3.00 7.54 17.53; H77 4.21 6.66 18.57", "the path's end": "Sb4 1.71 4.47 16.04; Sb5 6.49 4.19 16.27; Sb6 -2.29 4.24 16.31; Ga7 -0.44 6.06 16.09; Ga8 4.64 5.91 15.80; Ga16 2.22 2.98 13.85; Sb19 -0.04 7.49 13.90; Sb20 4.32 7.56 13.81; H73 1.62 3.23 17.20; C74 3.14 5.78 17.04; H75 -0.16 6.96 17.34; H76 2.58 6.70 17.21; H77 3.40 5.29 17.98"}, "run_times": ["relaxations with the learned potential PET-MAD and D3(BJ) (77 atoms): 32 s on 8 vCPUs (AMD EPYC).", "search for the step's paths with the learned potential PET-MAD and D3(BJ) (77 atoms): 1,992 s on 16 vCPUs (AMD EPYC).", "r²SCAN+rVV10 relaxation in our DFT code, with the learned potential PET-MAD choosing the steps, 3 runs (77 atoms): 52 to 125 s each on 16 vCPUs (AMD EPYC, Intel Xeon).", "r²SCAN+rVV10 single point in our DFT code, with a search for lower electronic states, 11 runs (77 atoms): 118 to 1,138 s each on 16 vCPUs (AMD EPYC, AMD EPYC 9755, Intel Xeon).", "r²SCAN+rVV10 search for saddles and their ends in our DFT code, with the learned potential PET-MAD choosing the steps, 5 runs (77 atoms): 1,600 to 54,325 s each on 16 vCPUs (AMD EPYC, Intel Xeon).", "rev-vdW-DF2 single point in our DFT code, with a search for lower electronic states (77 atoms): 177 s on 16 vCPUs (AMD EPYC 9755).", "RPBE single point in our DFT code, with a search for lower electronic states (77 atoms): 215 s on 16 vCPUs (Intel Xeon).", "HSE06-D3(BJ) single point in our DFT code, with a search for lower electronic states (77 atoms): 24 s on one H100.", "rev-vdW-DF2 single points on 3 structures in our DFT code, with a search for lower electronic states (77 atoms): 633 s on 16 vCPUs (Intel Xeon).", "RPBE single points on 3 structures in our DFT code, with a search for lower electronic states (77 atoms): 486 s on 16 vCPUs (Intel Xeon).", "HSE06-D3(BJ) single points on 3 structures in our DFT code, with a search for lower electronic states (77 atoms): 101 s on one H100.", "r²SCAN+rVV10 force constants by finite differences in our DFT code, 4 runs (77 atoms): 1,841 to 10,882 s each on 16 vCPUs (Intel Xeon).", "search for the lowest product with the learned potential PET-MAD and D3(BJ) (77 atoms): 158 s on 16 vCPUs (Intel Xeon)."]}